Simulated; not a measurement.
{"formula": "RaFe2Se3", "space_group": "Pm", "property": "altermagnetism and spin splitting", "method": {"name": "r²SCAN+rVV10", "program": "dft", "known_error": "Its classing of a given order agreed with a second analysis for all 137 antiferromagnets in our tests, so it is as sure as the calculated order and structure."}, "notes": ["These values belong to the calculated collinear order, which may well not be the real one, and another order would have others.", "The values leave out spin–orbit coupling.", "The remaining notes are on the crystal's structure and ground state.", "The crystal's structure is within 0.1 Å of space group Amm2.", "Nearly all the compounds of Ra from which the hull is built are copies of like elements' compounds, so a missing competing phase is likelier than usual.", "r²SCAN's large moments can open a gap in a chalcogenide or pnictide of Fe, Co or Ni that is really a metal, as FeSe is, though a real gap may also be over twice as wide.", "r²SCAN+rVV10 can choose the wrong magnetic order, or give one to a crystal that really has none."], "values": {"is_altermagnet": false, "largest_spin_moment_within_a_sphere_μB": 3.19, "best_other_order_less_best_altermagnet_meV_per_magnetic_atom": -136}, "structure": {"cell": {"a": 7.597, "b": 5.484, "c": 7.608, "beta": 105.38}, "sites": [["Ra", "1a", 0, 0, 0], ["Ra", "1b", 0.366, 0.5, 0.633], ["Fe", "2c", 0.5401, 0.2351, 0.1758], ["Fe", "2c", 0.8215, 0.2349, 0.459], ["Se", "1a", 0.0925, 0, 0.4866], ["Se", "1a", 0.5158, 0, 0.9057], ["Se", "1a", 0.5408, 0, 0.4548], ["Se", "1b", 0.2794, 0.5, 0.144], ["Se", "1b", 0.8032, 0.5, 0.1967], ["Se", "1b", 0.8522, 0.5, 0.719]], "relaxed_in": "r²SCAN+rVV10", "starting_structure": "a calculated one, made by putting other elements into a structure from the Materials Project or the Crystallography Open Database, with its cell estimated from like compounds, by learned potentials and a fit to DFT's volumes"}, "ground_state": {"method": "r²SCAN+rVV10", "program": "dft", "energy_above_hull_meV_per_atom": 0, "magnetic_order": "antiferromagnetic"}, "notes_on_the_results": {"notes": ["In the calculated order, spins are parallel out to 2.60 Å, and opposed in all of the Fe1–Fe1 pairs at 2.91 Å and in all of the Fe2–Fe2 pairs at 2.91 Å. An element's sites are numbered as they come in the structure. The real crystal's pattern can be another.", "It isn't an altermagnet, since a translation takes one spin's atoms to the other's, which makes the two spins' bands the same at every k-point. Of the orders that were searched, the best altermagnet lies 136 meV per Fe higher. That compares the best order of each sort on the structure and k-points of the search's rougher runs, and so leaves out what each gains by relaxing.", "The remaining notes are on the crystal's structure and ground state.", "The crystal's relaxation began in space group Cmcm with 12 atoms in the primitive cell, and didn't keep that symmetry."]}}